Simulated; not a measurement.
{"formula": "Sc4SiS2", "space_group": "Cmcm", "property": "Bader charges", "method": {"name": "r²SCAN, with Bader's analysis of the density", "program": "our DFT code", "known_error": "In our tests on over 100 crystals, our DFT code's and VASP's mean charges of an element differed by 0.01 e in the median, and by about 0.3 e at most, in perchlorates, where our DFT code's match a calculation with all the electrons."}, "notes": ["Sites are numbered by element in the order of the structure's list, and are given only where an element's atoms differ by 0.05 e or more.", "A Bader charge is not an oxidation state: in a salt it's usually smaller, and in an alloy it also counts how the atoms share the space.", "Our own script averages the atoms' charges, and gives any maximum of the density on a bond between two like atoms of a non-metal or metalloid to those atoms.", "Electrons between the atoms, as in an electride, count as an atom's unless the density has a maximum there."], "values": {"mean_charges_e": {"Sc": 1.43, "Si": -2.25, "S": -1.73}, "charges_of_unlike_sites_e": {"Sc1": 1.57, "Sc2": 1.43, "Sc3": 1.35}, "mean_basin_volumes_Å3": {"Sc": 12.8, "Si": 33.6, "S": 25.0}}, "structure": {"cell": {"a": 3.715, "b": 11.956, "c": 12.155}, "sites": [["Sc", "4a", 0, 0, 0], ["Sc", "4c", 0, 0.4469, 0.25], ["Sc", "8f", 0, 0.2728, 0.6237], ["Si", "4c", 0, 0.108, 0.25], ["S", "8f", 0, 0.3643, 0.0608]], "relaxed_in": "r²SCAN", "starting_structure": "a calculated one from the Alexandria database"}, "ground_state": {"method": "r²SCAN", "program": "our DFT code", "energy_above_hull_meV_per_atom": 35, "magnetic_order": "none"}, "run_times": {"this_property": ["Our DFT code, r²SCAN single point with Bader charges (14 atoms, 324 k-points): 10 s on 16 vCPUs (AMD EPYC)."]}}